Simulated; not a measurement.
{"formula": "MnFeRuGa", "space_group": "Cm", "property": "altermagnetism and spin splitting", "method": {"name": "r²SCAN", "program": "dft", "known_error": "Its classing of a given order agreed with a second analysis for all 137 antiferromagnets in our tests, so it is as sure as the calculated order and structure."}, "notes": ["The remaining notes are on the crystal's structure and ground state.", "r²SCAN puts the magnetic metals Cr, Fe and Co too low in energy beside many of their compounds, so one that has been made can seem unstable, most of all where that element is among its competing phases.", "r²SCAN can give a metal moments that are too large, or that the real one lacks, and can choose the wrong order."], "structure": {"cell": {"a": 7.717, "b": 3.99, "c": 7.732, "beta": 117.65}, "sites": [["Mn", "2a", 0, 0, 0], ["Mn", "2a", 0.4949, 0, 0.4996], ["Fe", "2a", 0.1261, 0, 0.3766], ["Fe", "2a", 0.6191, 0, 0.8744], ["Ru", "2a", 0.3747, 0, 0.122], ["Ru", "2a", 0.8689, 0, 0.627], ["Ga", "2a", 0.2415, 0, 0.7477], ["Ga", "2a", 0.7541, 0, 0.2518]], "relaxed_in": "r²SCAN", "starting_structure": "a calculated one from the Open Quantum Materials Database"}, "values": {"is_altermagnet": false, "largest_spin_moment_within_a_sphere_μB": 3.4, "best_other_order_less_best_altermagnet_meV_per_magnetic_atom": -29}, "ground_state": {"method": "r²SCAN", "program": "dft", "energy_above_hull_meV_per_atom": 85, "magnetic_order": "antiferromagnetic"}, "notes_on_the_results": {"notes": ["In the calculated order, spins are parallel out to 2.57 Å, and opposed in all of the Fe2–Mn2 pairs at 2.60 Å and in none of the Fe1–Mn1 pairs at 2.61 Å. An element's sites are numbered as they come in the structure. The real crystal's pattern can be another.", "It isn't an altermagnet, since a translation takes one spin's atoms to the other's, which makes the two spins' bands the same at every k-point. Of the orders that were searched, the best altermagnet lies 29 meV per Mn or Fe atom higher. That compares the best order of each sort on the structure and k-points of the search's rougher runs, and so leaves out what each gains by relaxing. The two oppose about the same shares of the near pairs of spins, so a list of orders by those shares may show them as one.", "The remaining notes are on the crystal's structure and ground state.", "The crystal's relaxation began in space group F-43m with 4 atoms in the primitive cell, and didn't keep that symmetry."]}}